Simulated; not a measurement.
{"formula": "Mg2Pb", "space_group": "Fm-3m", "property": "the elastic constants, and the bulk, shear and Young's moduli", "method": {"name": "small strains, starting from the crystal as relaxed in PBEsol", "program": "our DFT code", "run_in": "PBEsol", "as_run": ["Our DFT code strained the relaxed crystal, in PBEsol."], "in_general": "The cell is strained slightly along each independent direction, its atoms are relaxed, and the elastic constants are read from the stresses, in the ground state's own method and magnetic order. The moduli are Hill's means for a dense polycrystal at 0 K. They say how a perfect crystal gives at first, and nothing of when it yields or breaks. Our DFT code, VASP or ABINIT gives the forces and stresses, and our own scripts fit the constants to them. Outside our DFT code they also relax the atoms, and they correct VASP's stress for its cutoff."}, "notes": ["Our DFT code strained the relaxed crystal, in PBEsol."], "values": {"bulk_modulus_in_GPa": 39, "shear_modulus_in_GPa": 25, "Young's_modulus_in_GPa": 62}, "structure": {"cell": {"a": 6.836}, "sites": [["Mg", "8c", 0.25, 0.25, 0.25], ["Pb", "4a", 0, 0, 0]], "relaxed_in": "PBEsol", "starting_structure": "a measured one from the Crystallography Open Database"}, "notes_on_the_results": {"notes": ["Elastic constants in GPa (atoms relaxed under strains of about 2%): C₁₁ = 67.5, C₁₂ = 24.7, C₄₄ = 28.3.", "A polycrystal, by Hill's mean: bulk modulus 38.9 GPa, shear modulus 25.3 GPa, Young's modulus 62.4 GPa, Poisson's ratio 0.23."]}, "run_times": {"this_calculation": ["Our DFT code, PBEsol relaxation in a fixed cell for the elastic constants, 2 runs (3 atoms, 15×15×15 k-mesh, 3 steps): 8 to 11 s each on 16 vCPUs (Intel Xeon)."]}}